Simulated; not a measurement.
{"formula": "Mn4AlGeC2", "space_group": "P-6m2", "property": "Bader charges", "method": {"name": "r²SCAN, with Bader's analysis of the density", "program": "our DFT code", "known_error": "In our tests on over 100 crystals, our DFT code's and VASP's mean charges of an element differed by 0.01 e in the median, and by about 0.3 e at most, in perchlorates, where our DFT code's match a calculation with all the electrons."}, "notes": ["Sites are numbered by element in the order of the structure's list, and are given only where an element's atoms differ by 0.05 e or more.", "A Bader charge is not an oxidation state: in a salt it's usually smaller, and in an alloy it also counts how the atoms share the space.", "Our own script averages the atoms' charges, and gives any maximum of the density on a bond between two like atoms of a non-metal or metalloid to those atoms.", "Electrons between the atoms, as in an electride, count as an atom's unless the density has a maximum there.", "The remaining notes are on the crystal's structure and ground state.", "r²SCAN can give a metal moments that are too large, or that the real one lacks, and can choose the wrong order."], "structure": {"cell": {"a": 2.874, "c": 12.496}, "sites": [["Mn", "2g", 0, 0, 0.3416], ["Mn", "2h", "1/3", "2/3", 0.1681], ["Al", "1a", 0, 0, 0], ["Ge", "1d", "1/3", "2/3", 0.5], ["C", "2i", "2/3", "1/3", 0.2529]], "relaxed_in": "r²SCAN", "starting_structure": "a calculated one, made by putting other elements into a structure from the Materials Project or the Crystallography Open Database and relaxing it with the learned potential PET-OMat"}, "values": {"mean_charges_e": {"Mn": 0.69, "Al": 0.37, "Ge": -0.44, "C": -1.34}, "charges_of_unlike_sites_e": {"Mn1": 0.89, "Mn2": 0.49}, "mean_basin_volumes_Å3": {"Mn": 10.2, "Al": 13.6, "Ge": 16.4, "C": 9.3}}, "ground_state": {"method": "r²SCAN", "program": "our DFT code", "energy_above_hull_meV_per_atom": 56, "magnetic_order": "antiferromagnetic"}, "run_times": {"this_property": ["Our DFT code, r²SCAN single point with Bader charges (8 atoms, 1,156 k-points, spin-polarised): 31 s on 16 vCPUs (AMD EPYC)."]}}